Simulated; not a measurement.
{"formula": "BaAgSi", "space_group": "Immm", "property": "electric field gradients and quadrupole couplings", "method": {"name": "r²SCAN", "program": "dft", "known_error": "In our tests on 74 crystals, 83 quadrupole couplings of various elements lay typically 10% from the measured ones, and within 25% four times in five, though small ones can be far off."}, "notes": ["The gradients are for atoms at rest. Vzz is the tensor's principal value of largest size. A coupling is the size of eQVzz/h, for the isotope's tabulated quadrupole moment Q (Stone, IAEA, INDC(NDS)-0833, 2021)."], "caution": "Some of these results are doubtful; see the notes after them.", "values": {"sites": {"Ba": {"Vzz_1e21_V_per_m2": 5.12, "asymmetry": 0.67, "Vzz_axis": "along a", "isotope": "137Ba", "quadrupole_coupling_size_MHz": 29.2, "highest_NQR_line_MHz": 15.7}, "Ag": {"Vzz_1e21_V_per_m2": 11.1, "asymmetry": 0.99}, "Si": {"Vzz_1e21_V_per_m2": 1.21, "asymmetry": 0.41}}}, "structure": {"cell": {"a": 4.534, "b": 7.687, "c": 9.675}, "sites": [["Ba", "4i", 0, 0, 0.2635], ["Ag", "4g", 0, 0.3055, 0], ["Si", "4h", 0, 0.3488, 0.5]], "relaxed_in": "r²SCAN", "starting_structure": "a calculated one from the Alexandria database"}, "ground_state": {"method": "r²SCAN", "program": "dft", "energy_above_hull_meV_per_atom": 68, "magnetic_order": "none"}, "notes_on_the_results": {"notes": ["At Ag and Si, a coarser mesh of k-points may change the gradient by up to a quarter, or by 0.04 × 10²¹ V/m² where it is small.", "Where the asymmetry is near 1, Vzz's sign and axis say little."]}, "run_times": {"this_property": ["r²SCAN single point with electric field gradients, 2 runs (6 atoms): 16 s (1,215 k-points) and 17 s (2,400 k-points) on 16 vCPUs (Intel Xeon)."]}}